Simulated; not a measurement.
{"formula": "Cu2ZnSiSe4", "space_group": "Pmn2_1", "property": "point defect", "of": {"defect": "Al on Si's site"}, "method": {"name": "HSE06 supercell at one k-point, with the atoms relaxed from where r²SCAN left them after a search in PBEsol, and corrected for its size, with r²SCAN's changes of energy in a larger supercell of 160 atoms", "program": "VASP 6.6.1, with our DFT code for the band gap and the permittivities, and pydefect 0.10.1 for the correction", "known_error": "Only two deep acceptors' levels were checked, which were 0.06 and 0.13 eV deeper than measured; those tests had no larger supercell and no relaxation in the hybrid."}, "notes": ["Charges from +1 to −1 were calculated, in a supercell of 64 atoms whose images lie 12.1 Å apart. There, at one mean-value k-point, away from Γ, VASP relaxed eleven defect structures with PBEsol, and then, with r²SCAN, the best at each charge that the defect held. A relaxation stops, often at its first step in the second functional, once it is predicted to gain under 4 meV more in the first or 8 meV in the second, and that gain is counted. One that runs out of steps may have up to 50 meV left. The size correction (after Kumagai and Oba) uses a static permittivity of 9.5 to 10.4 by axis.", "Only the nearest neighbours are listed, so longer bonds may be left out.", "The remaining notes are on the crystal's structure and ground state.", "r²SCAN puts Cu's and Ag's filled d levels too high, so such a compound's gap is typically 0.6 to 1.1 eV too narrow, and can close."], "caution": "Some of these results are doubtful; see the notes after them.", "values": {"host_band_gap_eV": 1.75, "stable_charges": [0, -1], "transition_levels": [{"charges": "0/-1", "above_valence_band_eV": null, "below_conduction_band_eV": null}]}, "structure": {"cell": {"a": 7.738, "b": 6.772, "c": 6.452}, "sites": [["Cu", "4b", 0.2478, 0.1732, 0], ["Zn", "2a", 0, 0.3484, 0.4898], ["Si", "2a", 0, 0.6687, 0.9899], ["Se", "2a", 0, 0.3493, 0.8726], ["Se", "2a", 0, 0.6813, 0.3471], ["Se", "4b", 0.2399, 0.8369, 0.8703]], "relaxed_in": "r²SCAN", "starting_structure": "a calculated one from the Materials Project"}, "ground_state": {"method": "r²SCAN", "program": "our DFT code", "energy_above_hull_meV_per_atom": 4, "magnetic_order": "none"}, "notes_on_the_results": {"notes": ["VASP then relaxed the perfect cell and two of the defect's structures in HSE06, on the same lattice. The perfect cell's atoms moved by up to 0.02 Å, which gained 0.09 eV, and the defect's structures were given the same moves beforehand. The valence-band top is the perfect cell's highest level, moved by r²SCAN's step from its k-point to the true top. The gap of 1.75 eV is HSE06's by our DFT code on r²SCAN's structure, plus the 0.07 eV by which relaxing widened it at the cell's k-point.", "A carrier is widely spread in the hybrid. In so small a cell its exchange with itself and the size correction then make its level too deep, so that isn't settled. In our tests such acceptors came out 0.15 to 0.35 eV deeper than measured.", "With r²SCAN, VASP also relaxed the states that are stable or nearly so in a larger supercell, of 160 atoms whose images lie 15.5 Å apart, and corrected them likewise. That changed their energies by 0.00 eV at −1. HSE06 wasn't run in that cell, and its energies at those charges are given the same changes.", "As the Fermi level rises through the gap, the defect's charge goes from 0 to −1. (0/−1) isn't settled, and came out 0.20 eV above the valence-band top and 1.55 eV below the conduction-band bottom. No positive state was found to be stable in the gap.", "Counting from the valence-band top, the study from r²SCAN's energies, in HSE06's gap of 1.68 eV on r²SCAN's structure, has (0/−1) shallow, about 0.071 eV from the valence-band top by a hydrogen-like model.", "At a charge of −1, it has 4 Se at 2.37 Å, where Si had 4 Se at 2.29 Å. At a charge of 0, with one unpaired electron, it has 4 Se at 2.37 Å, where Si had 4 Se at 2.29 Å.", "The defect's own relaxation in HSE06 gained 0.01 eV at 0 and 0.01 eV at −1. At a charge of 0 a carrier has a wide orbital, which in so small a cell gains up to 0.10 eV too much by exchange with itself, so it may be bound that much less.", "The following capture's numbers are only for information, and aren't settled, since its level isn't. At a charge of 0 the defect can capture an electron from the conduction-band bottom, which frees 1.55 eV. The atoms then move, by 0.4 amu^½ Å in mass-weighted distance, and give 0.05 eV to phonons, so the emission peaks at 1.50 eV. Of that relaxation, 0.03 eV is the correction for the cell's size, mostly for the ions' polarisation beyond it. The motion and its forces are only those within the cell. They relax too little within the cell for the phonons' energy to be told from noise, but by a classical estimate the band is 0.11 eV wide at half its height at 300 K. As it came, that energy is 27 meV, for a Huang–Rhys factor of 1.7, which is only for information. The two states' parabolas cross 12.5 eV up, which is the classical barrier to capture without light. Any error in HSE06's gap passes into these energies.", "Another form of this crystal is 4 meV per atom lower, so this one may be unstable to a distortion that this supercell can't hold."]}, "run_times": {"this_property": ["Our DFT code, r²SCAN single point (16 atoms, 36 k-points): 20 s on 4 vCPUs (AMD EPYC).", "Our DFT code, HSE06 single point with band energies (16 atoms, 54 k-points, bands at 3 k-points): 4.3 min on 16 vCPUs (AMD EPYC).", "Our DFT code, r²SCAN single point with band energies (16 atoms, 54 k-points, bands at 4 k-points): 31 s on 4 vCPUs (Intel Xeon).", "Our DFT code, r²SCAN DFPT Γ-point phonons, permittivity and Born charges with their ground state (16 atoms, 72 k-points, further k-points of its own for the field's response): 24 min on 4 vCPUs (Intel Xeon Platinum 8259CL).", "pydefect, finite-size charge corrections, 14 runs: 2 to 3 s each on 4 vCPUs, summing to 36 s.", "Its runs, timed or not, include those on the perfect crystal, and the semilocal search for the defect's structures."]}}